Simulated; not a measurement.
{"formula": "Hg2ZnSe3", "space_group": "Cc", "property": "vacancy", "of": {"defect": "Se vacancy", "site": ["Se", "4a", 0.1213, 0.2623, 0.8863], "charge": 0}, "method": {"name": "r²SCAN+rVV10 supercell, relaxed in a fixed cell", "program": "dft", "known_error": "In 25 pure metals the vacancy's energy was 0.3 eV from the measured one on average and up to 1.1 eV off; no alloy or metallic compound was checked, and of magnetic compounds only two oxides, whose O vacancies were 0.3 and 0.9 eV too high."}, "notes": ["It is in a supercell of 48 atoms that repeats every 11.1 Å.", "Its cell was run without spin, so no moment was looked for.", "In the compound the chemical potential of Se is at most its element's, and wherever it is lower, the vacancy costs less by as much.", "An element's sites are numbered in the order in which the structure lists them.", "The values leave out spin–orbit coupling."], "caution": "The crystal's structure or ground state is in some doubt; see the notes after the results.", "values": {"formation_energy_with_its_atom_put_in_its_element_eV": 1.65, "the_same_with_no_atom_moved_eV": 3.27, "element_as": "trigonal Se (space group P3_121)", "change_of_net_moment_muB": null}, "structure": {"cell": {"a": 7.29, "b": 12.711, "c": 7.276, "beta": 109.05}, "sites": [["Hg", "4a", 0, 0.0847, 0], ["Hg", "4a", 0.0058, 0.2569, 0.5009], ["Zn", "4a", 0.0007, 0.4203, -0.0008], ["Se", "4a", 0.1147, 0.4287, 0.3566], ["Se", "4a", 0.1213, 0.2623, 0.8863], ["Se", "4a", 0.1468, 0.0852, 0.3861]], "relaxed_in": "r²SCAN+rVV10", "starting_structure": "a calculated one from the Alexandria database"}, "ground_state": {"method": "r²SCAN+rVV10", "program": "dft", "energy_above_hull_meV_per_atom": 23, "magnetic_order": "none"}, "notes_on_the_results": {"notes": ["Of the sites that DFT relaxed, the cheapest is Se2.", "Relaxing moves the nearest atoms: 1 Zn by 0.48 Å outwards; 3 Hg by between 0.99 Å inwards and 0.51 Å outwards. The only distance that shortens by 0.4 Å or more, to under 3.6 Å, is Hg–Hg, from 4.23 to 2.69 Å.", "A learned potential (PET-OMat) gave DFT its first guesses. It also pushed the atoms around this vacancy to look for other minima, and the lowest that it reached in that way led DFT to the form that counts. Such a search can miss a still lower one. Also relaxed: Se3 from a pushed guess, 0.05 eV higher (its largest move is Hg's 1.02 Å and its shortest new contact is Hg–Hg at 2.70 Å); Se2 from its first guess, 0.06 eV higher (its largest move is Hg's 0.82 Å and its shortest new contact is Hg–Hg at 2.87 Å); Se3 from its first guess, 0.17 eV higher (its largest move is Hg's 0.87 Å and its shortest new contact is Hg–Hg at 2.88 Å); Se1 from a pushed guess, 0.32 eV higher; Se1 from its first guess, 0.40 eV higher. Part of that comparison is only on the relaxation's coarser k-points.", "The remaining notes are on the crystal's structure and ground state.", "The ground state's bands, in r²SCAN+rVV10, touch or overlap only slightly, and that functional can close a real gap."]}, "run_times": {"this_property": ["The learned potential PET-OMat, relaxations of a supercell with a vacancy (47 atoms, 3 defect positions): 74 s on 16 vCPUs (AMD EPYC).", "r²SCAN+rVV10 relaxation in a fixed cell, 10 runs (16 k-points): from 1.8 min (47 atoms, 11 steps) to 4.8 min (47 atoms, 9 steps) on 16 vCPUs, summing to 31 min.", "r²SCAN+rVV10 single point, 5 runs: from 18 s (12 atoms, 64 k-points) to 2.9 min (47 atoms, 16 k-points) on 4 vCPUs, summing to 10 min.", "r²SCAN+rVV10 single point, 4 runs (120 k-points): from 5.1 min (47 atoms) to 9.4 min (48 atoms) on 16 vCPUs (Intel Xeon), summing to 28 min.", "Together these used 17 vCPU-hours.", "Its runs, timed or not, include those on the perfect crystal, but not any shared ones behind its element's energy."]}}